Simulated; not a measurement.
{"formula": "VRhPt", "space_group": "Cmcm", "property": "plasma frequency and Fermi velocity", "method": {"name": "r²SCAN", "program": "The DFT code and BoltzTraP2 26.3.1", "known_error": "In our tests on 28 metals, its plasma frequencies missed the measured ones by 13% in the median and were mostly too high, most of all in the magnets Fe and FeSn, at 1.7 and 2.6 times the measured."}, "notes": ["BoltzTraP2 interpolated the bands from 1065 irreducible k-points. The sums over the Fermi surface are at 300 K, without spin–orbit coupling. The plasma frequency is Drude's, unscreened. All electrons are taken to have one mean free path λ, which isn't calculated. Correlations that make electrons heavier are left out."], "structure": {"cell": {"a": 2.721, "b": 14.013, "c": 4.368}, "sites": [["V", "4c", 0, 0.1142, 0.25], ["Rh", "4c", 0, 0.7702, 0.25], ["Pt", "4c", 0, 0.4431, 0.25]], "relaxed_in": "r²SCAN", "starting_structure": "a calculated one from the Alexandria database"}, "values": {"plasma_frequency_eV": 4.74, "rms_fermi_velocity_1e5_m_per_s": 3.92, "resistivity_times_mean_free_path_1e-16_ohm_m2": 8.99, "lowest_plasma_frequency_eV": 2.9, "highest_plasma_frequency_eV": 6.36, "resistivity_times_mean_free_path_along_best_axis_1e-16_ohm_m2": 5.17, "resistivity_times_mean_free_path_along_worst_axis_1e-16_ohm_m2": 23.6}, "ground_state": {"method": "r²SCAN", "program": "dft", "energy_above_hull_meV_per_atom": 14, "magnetic_order": "none"}, "notes_on_the_results": {"notes": ["The plasma frequency is 6.36 eV along a, 4.30 along c and 2.90 along b, with a root mean square of 4.74. On their own k-mesh, these sums have 0.78 states per eV and atom at the Fermi level.", "The resistivity times λ is 5.17 × 10⁻¹⁶ Ω m² along a, 10.2 along c and 23.6 along b, with a harmonic mean of 8.99."]}, "run_times": {"this_property": ["r²SCAN single point with band energies, 3 runs (6 atoms, 560 k-points): from 18 s (bands at 170 k-points) to 27 s (bands at 320 k-points) on 4 vCPUs (AMD EPYC), summing to 70 s.", "r²SCAN single point with band energies, 2 runs (6 atoms, 560 k-points): 7 s (bands at 399 k-points) and 13 s (bands at 1,065 k-points) on 16 vCPUs (AMD EPYC).", "BoltzTraP2, band interpolation and Boltzmann transport, 3 runs (6 atoms, 10 bands): from 7 s (170 irreducible k-points) to 15 s (1,065 irreducible k-points) on 4 vCPUs (AMD EPYC), summing to 29 s.", "Together these used 12 vCPU-minutes."]}}